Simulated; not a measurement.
{"formula": "Zr5Ge3", "space_group": "P6_3/mcm", "property": "relaxed structure and ground state", "method": {"name": "vdW-DF3-opt2", "program": "VASP 6.6.1", "in_general": "The crystal is relaxed with density functional theory in VASP, a plane-wave PAW code, using vdW-DF3-opt2, a nonlocal van der Waals functional, with spin. DFT starts from a learned potential's guess (PET-MAD or PET-OMat) where that lies near the starting structure, and from the starting structure too where the guess goes far. A few collinear magnetic orders are tried wherever a moment survives, and the relaxation keeps the starting symmetry unless such an order lowers it. All this is at 0 K, for perfectly ordered crystals, without zero-point energy, spin–orbit coupling or a Hubbard U. VASP gives the energies, forces and stresses, and our own optimiser moves the atoms and the cell, with the stress corrected for the finite cutoff."}, "structure": {"cell": {"a": 8.052, "c": 5.582}, "sites": [["Zr", "4d", "1/3", "2/3", 0], ["Zr", "6g", 0.2529, 0, 0.25], ["Ge", "6g", 0.6117, 0, 0.25]], "relaxed_in": "vdW-DF3-opt2", "starting_structure": "a calculated one from the Materials Project", "before_relaxation": {"space_group": "P6_3/mcm", "cell": {"a": 8.077, "c": 5.62}, "sites": [["Zr", "4d", "1/3", "2/3", 0], ["Zr", "6g", 0.2541, 0, 0.25], ["Ge", "6g", 0.6119, 0, 0.25]]}}, "values": {"volume_Å3_per_atom": 19.59, "density_g_per_cm3": 7.14, "formation_energy_eV_per_atom": -0.834, "band_gap_eV": 0.0, "magnetic_order": "none"}, "notes_on_the_results": {"notes": ["Relaxed Zr₅Ge₃: space group P6_3/mcm, 16 atoms in the primitive cell, 19.59 Å³ per atom, 7.14 g/cm³", "Neighbours: Zr1 has 8 Zr (2 at 2.79 and 6 at 3.36 Å) and 6 Ge at 2.86 Å. Zr2 has 5 Ge (2 at 2.75, 1 at 2.89 and 2 at 3.00 Å) and 10 Zr (4 at 3.36, 4 at 3.45 and 2 at 3.53 Å). Ge has 9 Zr at 2.75 to 3.00 Å. The shortest Ge–Ge distance is 3.32 Å.", "Formation energy: −0.834 eV per atom, from hcp Zr (space group P6_3/mmc) and Ge (space group Fd-3m).", "Magnetism: no moments. No lower state came from starting with parallel spins.", "Band gap (vdW-DF3-opt2): none, so it is a metal. The density of states at the Fermi level, averaged over about 0.1 eV, is 0.48 per eV per atom."]}, "run_times": {"this_calculation": ["VASP, vdW-DF3-opt2 single point, 4 runs (16 atoms): from 63 s (96 k-points, light settings) to 2.6 min (96 k-points, spin-polarised, light settings) on 32 vCPUs, summing to 8.0 min.", "The learned potential PET-OMat, finite-difference Hessian to precondition DFT's relaxation, 2 runs (16 atoms): 9 to 10 s each on 4 vCPUs (AMD EPYC).", "VASP, vdW-DF3-opt2 relaxation, 2 runs (16 atoms): 5.3 min (96 k-points, 4 steps) and 9.3 min (175 k-points, 3 steps) on 32 vCPUs (AMD EPYC).", "VASP, vdW-DF3-opt2 single point with band energies (16 atoms, 175 k-points, bands at 68 k-points): 6.7 min on 32 vCPUs (AMD EPYC).", "Together these used 16 vCPU-hours."]}}